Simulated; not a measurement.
{"material": "amorphous SiO₂/largely crystalline HfO₂ with an oxide layer of 50% Ba and 50% Ga", "family": "dipole layers between amorphous silica and largely crystalline hafnia", "design": {"dopant": "Ga", "codopant": "Ba", "share": 50}, "added_cations_1e14_per_cm2": {"Ba": 3.63, "Ga": 3.63}, "method": "Learned potentials made this structure. NEP89 quenched the two films, and PET-MAD relaxed them, and then, with every mass set to 25 u, melted the middle of the stack at 5000 K, held it at 3200 K for 4.5 ps, cooled it to 1400 K in 9 ps and then to 100 K, and relaxed it. r²SCAN at 500 eV (PAW, Γ point, dipole correction) then relaxed it for up to 12 steps, towards 0.12 eV/Å. Atoms tagged 0 stayed where the potentials put them, and those tagged 2 moved as one body. The undoped stacks' and crystalline oxides' values were calculated beforehand in the DFT code, with the same PAW files. A threshold shift is the vacuum step of a blank, which is the same stack with a layer of HfO₂, less this stack's.", "check_against_measurements": "This method missed its check: for six elements, differences between mean shifts were 0.32 V off, where 0.25 was allowed and predicting no change gives 0.44. That supports a large change's direction, and not its size. The other quantities are unchecked. No measured shift was compared for Ba. No measured shift was compared for Ga.", "limits": "There is no silicon channel, gate metal or fixed charge, and the layer was put at the interface by hand. The potentials have no explicit long-range electrostatics. PET-MAD's energies favour large dipoles more than r²SCAN's do, so it probably exaggerates differences between layers. The slab's free faces can set its gap. The melt's height is fixed by an assumed volume for each oxide, which the added thickness mostly repeats.", "note": "This is one small glass. Its step scatters from glass to glass by 0.6 to 1.2 V, depending on the layer, so only the mean of many is a prediction. A state's shares are as the DFT code divides it among the atoms, and another division would give other shares.", "zero_of_the_shifts": "The blank only adds HfO₂ to HfO₂, which should shift nothing, yet its vacuum step lies 0.26 ± 0.05 V from that of the stack with no layer, for an unknown cause. So the zero of these shifts is unsure by about that much, and those from the blank were mostly more negative than the measured ones.", "threshold_shift_of_all_cells_V": {"mean": -0.695, "standard_error": 0.082, "cells": 128, "mean_from_the_stack_with_no_layer": -0.43}, "r2SCAN": {"vacuum_step_hafnia_less_silica_eV": -2.428, "slab_gap_eV": 2.875, "highest_filled_state_shares": {"O": 0.96, "Si": 0.04, "Hf": 0.0, "Ga": 0.0, "Ba": 0.0}, "lowest_empty_state_shares": {"O": 0.46, "Si": 0.0, "Hf": 0.12, "Ga": 0.37, "Ba": 0.04}, "threshold_shift_V": 0.81, "largest_force_left_eV_per_angstrom": 0.098, "dopants": {"Ba": {"effective_coordination_number": 5.79, "oxygen_bond_angstrom": 2.7, "share_of_its_oxygens_on_Si": 0.74, "share_of_its_oxygens_on_Hf": 0.26}, "Ga": {"effective_coordination_number": 3.91, "oxygen_bond_angstrom": 1.855, "share_of_its_oxygens_on_Si": 0.47, "share_of_its_oxygens_on_Hf": 0.47}}, "Si_O_Si_bridges": 42, "oxygens_on_one_Si": 13, "O_O_bonds": 0}, "structure_from_the_learned_potentials": {"cell_angstrom": [10.5, 10.5, 29.0], "elements": "O O O O Si O Si O O O O O Si O O Si Si Si O Si Si O O O Si O Si O O Si O O O Si O O O O O Si Si O O Si O O O O O Si Si O O O O O O Si Si O Si O O O Si Si O O Si O O Si O O Hf Hf O O O O O O O O O Hf Hf O Hf O Hf Hf Hf Hf O O Hf O Hf O O O O O O O O Hf Hf O Hf Hf Hf O O O Hf O O O O O O Hf O Hf O O O O O O Hf Hf O O O Hf O O O O Hf Hf O O Ga Ga Ba Ga O O O O O Ba O O Ba Ba O Ga", "tags": "101100001101111010111001000011101101111100010001011101000000111001010010112112121122211212111222212212111212222211222221211211111212212111122212111111111111111111", "positions_angstrom": [[2.104, 9.174, 12.142], [8.443, 6.073, 7.772], [7.258, 6.178, 12.151], [1.845, 3.433, 14.998], [9.724, 2.888, 8.254], [2.887, 0.908, 7.958], [4.263, 3.494, 6.926], [10.034, 6.24, 5.762], [9.132, 8.166, 12.505], [2.707, 0.485, 10.348], [4.219, 4.968, 6.259], [3.007, 5.598, 10.441], [3.48, 1.742, 9.348], [4.278, 2.108, 13.546], [5.334, 6.776, 10.342], [7.697, 0.242, 5.784], [3.518, 4.255, 11.241], [8.454, 5.959, 6.139], [6.981, 1.818, 10.924], [5.663, 6.086, 11.83], [2.015, 10.101, 13.486], [3.634, 6.554, 8.121], [2.22, 6.694, 5.957], [9.047, 2.895, 11.884], [1.938, 1.7, 6.872], [7.77, 4.581, 5.549], [6.352, 8.117, 6.043], [4.83, 7.526, 5.899], [9.162, 6.413, 10.424], [5.971, 0.602, 10.565], [7.694, 4.276, 9.841], [3.028, 2.708, 6.17], [8.925, 8.867, 9.001], [8.795, 5.377, 9.237], [8.655, 2.882, 7.066], [9.086, 2.012, 9.466], [5.361, 0.125, 12.007], [1.458, 1.121, 13.222], [2.602, 4.271, 12.618], [8.158, 2.883, 10.579], [7.491, 9.409, 8.426], [9.236, 10.458, 5.34], [0.541, 7.594, 7.857], [2.342, 9.471, 10.564], [6.641, 9.567, 5.311], [3.904, 3.24, 8.518], [10.012, 4.357, 8.888], [6.858, 9.906, 9.867], [6.643, 8.289, 7.626], [4.828, 0.572, 13.498], [8.859, 6.58, 12.079], [3.236, 8.288, 9.961], [7.672, 0.173, 7.418], [4.825, 6.722, 13.031], [0.144, 10.117, 7.625], [0.609, 8.67, 5.456], [5.844, 3.1, 6.755], [0.024, 8.908, 8.705], [0.727, 7.261, 6.257], [7.322, 1.73, 5.231], [3.833, 6.798, 9.701], [5.1, 4.524, 11.622], [5.986, 0.588, 14.61], [1.306, 0.767, 5.7], [0.179, 10.134, 5.994], [1.782, 2.788, 16.485], [0.671, 2.4, 7.673], [9.764, 5.715, 13.054], [3.73, 6.478, 6.523], [7.495, 7.1, 5.497], [4.976, 1.086, 9.451], [7.357, 3.101, 6.138], [4.906, 5.194, 20.101], [2.517, 10.198, 18.638], [7.404, 7.084, 23.341], [0.818, 3.601, 19.553], [7.087, 4.195, 17.809], [8.552, 1.835, 23.768], [5.083, 1.785, 20.141], [8.878, 3.586, 21.956], [5.084, 0.103, 18.157], [0.17, 8.812, 20.154], [3.302, 5.331, 23.766], [0.905, 3.582, 21.763], [0.866, 8.834, 23.721], [0.813, 0.189, 19.635], [9.028, 1.722, 17.639], [8.554, 8.833, 23.769], [6.219, 3.616, 19.543], [6.153, 3.587, 21.756], [3.919, 8.789, 18.187], [3.682, 1.546, 18.554], [0.881, 6.968, 19.614], [7.405, 3.584, 23.342], [3.308, 8.838, 23.765], [6.112, 8.836, 23.71], [4.744, 8.837, 22.235], [9.69, 3.662, 18.212], [9.996, 8.835, 22.246], [3.307, 1.835, 23.764], [4.914, 6.952, 18.462], [3.624, 3.584, 21.948], [8.905, 0.042, 14.002], [1.928, 3.974, 17.66], [3.121, 1.863, 16.655], [3.628, 7.085, 21.956], [2.432, 7.326, 18.372], [4.744, 1.836, 22.235], [7.408, 0.083, 23.342], [0.863, 1.836, 23.723], [9.995, 1.836, 22.248], [2.157, 3.583, 23.345], [6.442, 0.137, 19.625], [10.162, 1.844, 20.076], [8.877, 7.088, 21.95], [6.107, 5.335, 23.713], [2.157, 7.084, 23.346], [6.154, 7.083, 21.754], [0.906, 7.087, 21.762], [7.308, 6.994, 17.564], [3.627, 0.087, 21.948], [0.414, 1.976, 16.751], [4.567, 3.434, 18.295], [2.162, 0.084, 23.347], [9.956, 10.384, 18.163], [6.416, 7.213, 19.728], [9.099, 8.236, 15.731], [7.486, 1.796, 19.147], [7.555, 8.892, 19.424], [0.86, 5.339, 23.714], [2.116, 1.988, 19.679], [8.55, 5.337, 23.765], [4.741, 5.334, 22.237], [3.592, 5.297, 18.436], [6.111, 1.837, 23.709], [2.119, 5.224, 19.824], [10.122, 5.323, 20.088], [8.648, 5.359, 18.402], [4.993, 8.856, 20.085], [8.88, 0.084, 21.956], [0.906, 0.084, 21.766], [6.155, 0.084, 21.756], [8.777, 8.721, 17.548], [9.991, 5.338, 22.241], [9.909, 7.026, 18.191], [4.644, 8.439, 16.386], [2.536, 2.627, 13.413], [9.69, 8.86, 14.158], [9.758, 3.501, 14.096], [5.597, 6.907, 16.64], [3.188, 2.766, 10.7], [7.742, 10.402, 17.006], [1.031, 9.176, 14.386], [8.12, 2.212, 15.907], [4.427, 5.507, 16.394], [9.379, 0.139, 11.472], [7.473, 5.47, 19.976], [3.57, 10.137, 13.987], [5.494, 3.216, 15.7], [2.678, 6.647, 13.996], [0.778, 9.217, 10.056], [7.67, 0.49, 15.236]]}, "structure_after_r2SCAN": {"cell_angstrom": [10.5, 10.5, 29.0], "elements": "O O O O Si O Si O O O O O Si O O Si Si Si O Si Si O O O Si O Si O O Si O O O Si O O O O O Si Si O O Si O O O O O Si Si O O O O O O Si Si O Si O O O Si Si O O Si O O Si O O Hf Hf O O O O O O O O O Hf Hf O Hf O Hf Hf Hf Hf O O Hf O Hf O O O O O O O O Hf Hf O Hf Hf Hf O O O Hf O O O O O O Hf O Hf O O O O O O Hf Hf O O O Hf O O O O Hf Hf O O Ga Ga Ba Ga O O O O O Ba O O Ba Ba O Ga", "tags": "101100001101111010111001000011101101111100010001011101000000111001010010112112121122211212111222212212111212222211222221211211111212212111122212111111111111111111", "positions_angstrom": [[2.147, 9.008, 12.072], [8.443, 6.073, 7.772], [7.279, 6.026, 12.15], [1.353, 3.14, 14.71], [9.724, 2.888, 8.254], [2.887, 0.908, 7.958], [4.263, 3.494, 6.926], [10.034, 6.24, 5.762], [8.943, 8.231, 12.308], [2.736, 0.459, 10.35], [4.219, 4.968, 6.259], [2.984, 5.646, 10.469], [3.468, 1.743, 9.336], [4.034, 2.031, 13.346], [5.314, 6.768, 10.431], [7.697, 0.242, 5.784], [3.453, 4.254, 11.218], [8.454, 5.959, 6.139], [6.978, 1.788, 10.96], [5.66, 6.008, 11.881], [1.89, 9.991, 13.355], [3.634, 6.554, 8.121], [2.22, 6.694, 5.957], [8.99, 3.008, 11.864], [1.938, 1.7, 6.872], [7.77, 4.581, 5.549], [6.352, 8.117, 6.043], [4.83, 7.526, 5.899], [9.126, 6.402, 10.37], [5.956, 0.587, 10.551], [7.644, 4.262, 9.776], [3.028, 2.708, 6.17], [8.927, 8.876, 9.009], [8.771, 5.352, 9.204], [8.655, 2.882, 7.066], [9.066, 2.026, 9.471], [5.271, 0.06, 11.941], [1.299, 0.949, 12.926], [2.525, 4.251, 12.583], [8.108, 2.896, 10.556], [7.491, 9.409, 8.426], [9.236, 10.458, 5.34], [0.541, 7.594, 7.857], [2.369, 9.441, 10.519], [6.641, 9.567, 5.311], [3.904, 3.24, 8.518], [10.012, 4.357, 8.888], [6.829, 9.898, 9.847], [6.643, 8.289, 7.626], [4.639, 0.522, 13.379], [8.822, 6.624, 11.985], [3.295, 8.314, 9.879], [7.672, 0.173, 7.418], [4.913, 6.557, 13.187], [0.144, 10.117, 7.625], [0.609, 8.67, 5.456], [5.844, 3.1, 6.755], [0.024, 8.908, 8.705], [0.727, 7.261, 6.257], [7.322, 1.73, 5.231], [3.851, 6.803, 9.696], [5.045, 4.472, 11.592], [5.775, 0.605, 14.508], [1.306, 0.767, 5.7], [0.179, 10.134, 5.994], [1.522, 2.59, 16.216], [0.671, 2.4, 7.673], [9.842, 5.936, 13.001], [3.73, 6.478, 6.523], [7.495, 7.1, 5.497], [4.983, 1.15, 9.458], [7.357, 3.101, 6.138], [4.646, 5.094, 19.749], [2.228, 10.054, 18.254], [7.129, 6.908, 22.983], [0.568, 3.432, 19.166], [6.796, 4.046, 17.494], [8.277, 1.658, 23.411], [4.8, 1.589, 19.786], [8.603, 3.409, 21.598], [4.784, -0.085, 17.797], [-0.085, 8.644, 19.814], [3.026, 5.154, 23.408], [0.629, 3.405, 21.405], [0.59, 8.657, 23.363], [0.558, 0.024, 19.267], [8.791, 1.554, 17.474], [8.278, 8.656, 23.411], [5.941, 3.447, 19.207], [5.877, 3.41, 21.398], [3.604, 8.625, 17.804], [3.409, 1.377, 18.217], [0.595, 6.798, 19.265], [7.129, 3.408, 22.984], [3.032, 8.661, 23.407], [5.836, 8.659, 23.352], [4.468, 8.66, 21.878], [9.421, 3.552, 17.834], [9.72, 8.658, 21.889], [3.031, 1.658, 23.407], [4.605, 6.804, 18.06], [3.348, 3.408, 21.59], [8.744, -0.026, 13.904], [1.674, 3.856, 17.302], [2.926, 1.768, 16.309], [3.353, 6.909, 21.598], [2.12, 7.167, 18.014], [4.468, 1.66, 21.877], [7.132, -0.093, 22.984], [0.587, 1.66, 23.366], [9.72, 1.659, 21.89], [1.882, 3.407, 22.988], [6.164, -0.057, 19.228], [9.872, 1.681, 19.68], [8.601, 6.911, 21.593], [5.832, 5.159, 23.355], [1.882, 6.908, 22.988], [5.879, 6.907, 21.396], [0.631, 6.911, 21.404], [6.986, 6.813, 17.196], [3.352, -0.089, 21.591], [0.296, 1.712, 16.804], [4.289, 3.289, 17.991], [1.886, -0.092, 22.989], [9.654, 10.159, 17.879], [6.07, 6.995, 19.368], [8.833, 8.092, 15.477], [7.201, 1.657, 18.895], [7.24, 8.67, 19.134], [0.584, 5.162, 23.356], [1.867, 1.832, 19.373], [8.274, 5.161, 23.407], [4.465, 5.158, 21.88], [3.306, 5.144, 18.077], [5.836, 1.661, 23.351], [1.838, 5.059, 19.481], [9.846, 5.141, 19.743], [8.357, 5.209, 18.093], [4.68, 8.675, 19.722], [8.604, -0.092, 21.598], [0.63, -0.093, 21.408], [5.879, -0.093, 21.398], [8.463, 8.552, 17.285], [9.716, 5.161, 21.883], [9.605, 6.864, 17.878], [4.274, 8.255, 15.992], [2.278, 2.52, 13.145], [9.521, 8.79, 13.985], [9.384, 3.788, 14.086], [5.279, 6.751, 16.215], [3.054, 2.785, 10.652], [7.402, 10.264, 16.857], [0.864, 9.095, 14.232], [7.958, 2.095, 15.745], [4.073, 5.359, 16.053], [9.437, 0.224, 11.436], [7.195, 5.289, 19.669], [3.407, 10.097, 13.927], [5.293, 3.161, 15.385], [2.5, 6.662, 13.777], [0.798, 9.217, 10.042], [7.464, 0.402, 15.076]]}, "run_times": ["melt and quench of 2 cells with the learned potential PET-MAD, 64 runs (162 atoms): 2,363 to 5,085 s each on 4 vCPUs (AMD EPYC, Intel Xeon).", "r²SCAN relaxation, 128 runs (162 atoms): 105 to 721 s each on 16 vCPUs (AMD EPYC, Intel Xeon).", "HSE06 single point, 4 runs (162 atoms): 420 to 1,134 s each on 16 vCPUs (AMD EPYC, Intel Xeon)."]}